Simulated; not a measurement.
{"formula": "Sr2NiPoO6", "space_group": "C2/m", "property": "effective masses", "method": {"name": "r²SCAN+U without spin–orbit coupling or phonons, as the bare bands' conductivity masses, averaged over each edge's carriers at 300 K", "program": "The DFT code and BoltzTraP2 26.3.1", "known_error": "We have no test on magnets, whose masses depend strongly on the functional and the U."}, "notes": ["A carrier's mass is the harmonic mean over directions.", "The distance to the next band is the least at one k-point, among the states within 0.1 eV of the edge.", "The masses are averaged over magnetic domains.", "The moments are held in their order, which a real crystal may have lost at 300 K. Another order, even of nearly the same energy, can halve or double a heavy mass.", "These masses can depend strongly on the U, and with the same U two codes differed by a quarter in one of our tests. Real carriers in such a crystal may hop as small polarons, which are left out.", "The remaining notes are on the crystal's structure and ground state.", "Nearly all the compounds of Po from which the hull is built are copies of like elements' compounds, so a missing competing phase is likelier than usual.", "In our tests on oxides of divalent Mn or Ni, the gap in r²SCAN with a U was mostly too narrow, by up to 1.8 eV.", "r²SCAN+U can choose the wrong magnetic order, or give one to a crystal that really has none."], "caution": "Some of these results are doubtful; see the notes after them.", "structure": {"cell": {"a": 9.896, "b": 5.69, "c": 5.775, "beta": 125.68}, "sites": [["Sr", "4i", 0.2513, 0, 0.7581], ["Ni", "2a", 0, 0, 0], ["Po", "2d", 0, 0.5, 0.5], ["O", "4i", 0.2513, 0, 0.3251], ["O", "8j", 0.0405, 0.2499, 0.788]], "relaxed_in": "r²SCAN+U (U = 2.4 eV on Ni)", "starting_structure": "a calculated one, made by putting other elements into a structure from the Materials Project or the Crystallography Open Database, with its cell estimated from like compounds, by learned potentials and a fit to DFT's volumes"}, "values": {"electron_mass_mₑ": 0.51, "electron_masses_by_direction_mₑ": {"along b": 0.43, "at 2° from the normal to the bc plane": 0.54, "at 2° from c": 0.58}, "electron_density_of_states_mass_mₑ": 0.5, "effective_density_of_conduction_states_at_300_K_per_cm3": 8.8e+18, "distance_to_the_next_conduction_band_of_its_spin_eV": 1.32, "hole_mass_mₑ": 0.89, "hole_masses_by_direction_mₑ": {"normal to the bc plane": 0.57, "along c": 1.2, "along b": 1.2}, "hole_density_of_states_mass_mₑ": 2.1, "effective_density_of_valence_states_at_300_K_per_cm3": 7.7e+19, "distance_to_the_next_valence_band_of_its_spin_eV": 0.27}, "ground_state": {"method": "r²SCAN+U", "program": "dft", "energy_above_hull_meV_per_atom": 0, "magnetic_order": "antiferromagnetic"}, "notes_on_the_results": {"notes": ["The gap of these bands, 0.79 eV, is well under HSE06's, 1.37, but HSE06 can overstate the gaps of such compounds, so either may be the nearer.", "The magnetic cell is twice as large as the crystal's primitive cell. That folds the bands, so the next band can be the same one, brought from another wavevector.", "The remaining notes are on the crystal's structure and ground state.", "In its magnetic order, a distortion shifts atoms by up to 0.03 Å, which is averaged out in the structure that is given."]}, "run_times": {"this_property": ["r²SCAN+U single point with band energies, 6 runs (20 atoms, 150 k-points, spin-polarised): from 38 s (bands at 1 k-point) to 2.9 min (bands at 298 k-points) on 16 vCPUs, summing to 12 min.", "BoltzTraP2, band interpolation and Boltzmann transport (20 atoms, 6 bands, 622 irreducible k-points): 7 s on 4 vCPUs (Intel Xeon).", "Together these used 3.2 vCPU-hours."]}}